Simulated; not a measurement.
{"formula": "Mo2O4(P2O7)", "space_group": "Pnma", "property": "point defect", "of": {"defect": "interstitial Li"}, "method": {"name": "DD-RSH-CAM supercell at one k-point, with the atoms held where r²SCAN left them after a search in PBEsol, and corrected for its size", "program": "VASP 6.6.1, with our DFT code for the band gap and the permittivities, and pydefect 0.10.1 for the correction"}, "notes": ["Charges from +1 to −3 were calculated, in a supercell of 120 atoms whose images lie 12.4 Å apart. There, at one mean-value k-point, away from Γ, VASP relaxed 13 defect structures with PBEsol, and then, with r²SCAN, the best at each charge that the defect held. A relaxation stops, often at its first step in the second functional, once it is predicted to gain under 4 meV more in the first or 8 meV in the second, and that gain is counted. One that runs out of steps may have up to 50 meV left. The size correction (after Kumagai and Oba) uses a static permittivity of 5.9 to 10.5 by axis.", "VASP then ran DD-RSH-CAM on three of the defect's structures and on the perfect cell, with the atoms held. Those are the states that were stable in r²SCAN or might become so, and the hybrid hasn't tested any other charge. The valence-band top is the perfect cell's highest level, moved by r²SCAN's step from its k-point to the true top, and the gap of 6.2 eV is DD-RSH-CAM's by our DFT code. DD-RSH-CAM's share of exact exchange falls from 100% at short range to 31% at long range, which is the inverse of the crystal's electronic permittivity, and is half way between at 0.4 Å. Where a band edge is made of d levels whose shell isn't full, DD-RSH-CAM's gap can be far too wide: by 1 to 3 eV in the monoxides from MnO to NiO (Liu et al., 2020, J. Phys.: Condens. Matter 32, 015502). In our tests it is 0.7 eV too wide in TiO₂, whose shell is empty, and in LiCoO₂, whose cobalt has no moment, it is 6.5 eV where HSE06 gives 4.2.", "Only its likeliest places were calculated, so a lower one may have been missed. Only the nearest neighbours are listed, so longer bonds may be left out.", "The remaining notes are on the crystal's structure and ground state.", "A real form can lie above another if it is made at high pressure or temperature. DFT can also misrank two forms, as r²SCAN puts rutile above anatase, and hcp Co above bcc.", "In a wide-gap oxide of Ti, V, Nb, Ta, Mo or W, the gap in r²SCAN is typically 0 to 15% below the measured edge of absorption, by our tests."], "caution": "Some of these results are doubtful; see the notes after them.", "structure": {"cell": {"a": 12.681, "b": 6.315, "c": 10.621}, "sites": [["Mo", "4c", -0.0005, 0.25, 0.2231], ["Mo", "4c", 0.2498, 0.25, 0.4778], ["P", "4c", 0.0306, 0.25, 0.6883], ["P", "4c", 0.3436, 0.25, 0.9861], ["O", "4c", 0.046, 0.25, 0.0758], ["O", "4c", 0.107, 0.25, 0.5806], ["O", "4c", 0.112, 0.25, 0.3145], ["O", "4c", 0.3299, 0.25, 0.6019], ["O", "4c", 0.3363, 0.25, 0.3516], ["O", "4c", 0.4101, 0.25, 0.1006], ["O", "4c", 0.414, 0.25, 0.8633], ["O", "8d", 0.037, 0.0547, 0.7719], ["O", "8d", 0.2265, 0.5558, 0.4703]], "relaxed_in": "r²SCAN", "starting_structure": "a measured one from the Crystallography Open Database"}, "values": {"host_band_gap_eV": 6.23, "stable_charges": [1, 0], "further_charges_may_be_stable": true, "transition_levels": [{"charges": "+1/0", "above_valence_band_eV": 4.54, "below_conduction_band_eV": 1.7}]}, "ground_state": {"method": "r²SCAN", "program": "our DFT code", "energy_above_hull_meV_per_atom": 17, "magnetic_order": "none"}, "notes_on_the_results": {"notes": ["As the Fermi level rises through the gap, the defect's charge goes from +1 to 0. (+1/0) lies 4.54 eV above the valence-band top and 1.70 eV below the conduction-band bottom. No negative state was found to be stable in the gap (but no starting structure put a second electron into the first one's distortion).", "Counting from the valence-band top, the study from r²SCAN's energies, in HSE06's gap of 4.2 eV, has (+1/0) at 3.01 eV. That puts (+1/0) 1.21 eV below HSE06's conduction-band bottom. That study's energy at a charge of 0 isn't plain r²SCAN's, whose self-interaction tends to spread a carrier. The trapped electron's energy is taken from its orbital, as calculated in the same structure without that carrier.", "At a charge of +1, it has 4 O at 1.82 to 2.05 Å. At a charge of 0, with one unpaired electron and 75% of the atoms' spin on one Mo, it has 4 O at 1.84 to 2.05 Å.", "At a charge of 0, DD-RSH-CAM leaves a force of 2.8 eV/Å, net of any in the perfect cell, on an atom, so that state might gain up to some tenths of an eV by relaxing. With self-interaction taken out, the study in r²SCAN traps an electron 1.21 eV from the conduction-band bottom, at a charge of 0. Methods can differ by half an eV or more on such a carrier, even on one structure.", "The remaining notes are on the crystal's structure and ground state.", "The crystal lies 17 meV per atom above another structure of this formula, one built by analogy with a form of W₂P₂O₁₁, in space group Pnma too but with its atoms arranged differently."], "on_the_method": {"known_error": "This sort of defect wasn't checked systematically, but donors' levels deeper than 0.1 eV were 0.4 eV from measured ones on average, and anion vacancies' 0.2 eV."}}, "run_times": {"this_property": ["Our DFT code, r²SCAN DFPT permittivity and Born charges with their ground state (60 atoms, 12 k-points, further k-points of its own for the field's response): 41 s on 16 vCPUs (AMD EPYC).", "Our DFT code, RPA@r²SCAN dielectric matrix at one q-point with its ground state (60 atoms, 2 k-points, 3,548 empty bands, 100 eV screening cutoff): 8.5 min on 16 vCPUs (AMD EPYC).", "Our DFT code, DD-RSH-CAM single point (60 atoms, 12 k-points): 5.5 min on 32 vCPUs (AMD EPYC).", "Our DFT code, DD-RSH-CAM's screened stand-in single point with band energies (60 atoms, 12 k-points, bands at 2 k-points): 6.7 min on 32 vCPUs (AMD EPYC).", "Our DFT code, r²SCAN single point (60 atoms, 12 k-points): 30 s on 4 vCPUs (AMD EPYC).", "Our DFT code, HSE06 single point with band energies (60 atoms, 12 k-points, bands at 2 k-points): 5.6 min on 32 vCPUs (AMD EPYC).", "Our DFT code, r²SCAN single point with band energies (60 atoms, 45 k-points, bands at 4 k-points): 19 s on 16 vCPUs (AMD EPYC).", "Our DFT code, r²SCAN DFPT Γ-point phonons, permittivity and Born charges with their ground state (60 atoms, 12 k-points, further k-points of its own for the field's response): 3.7 min on 16 vCPUs (AMD EPYC).", "pydefect, finite-size charge corrections, 25 runs: 2 to 5 s each on 4 vCPUs (AMD EPYC), summing to 76 s.", "Its runs, timed or not, include those on the perfect crystal, and the semilocal search for the defect's structures."]}}